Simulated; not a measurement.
{"material": "Fm-3m ZrO₂(110), distorted by relaxation, on P4₂/mnm MoO₂(100)", "what": "A dielectric film's permittivity, and the inverse capacitance of its ideal interface, calculated in r²SCAN+rVV10", "check_against_measurements": "The interface capacitance from this method failed its check against measurements, so it is only an ideal, abrupt interface's and shouldn't be taken for a real device's. On six measured capacitors it did worse than guessing, being about 60 m²/F too low for two of amorphous Al₂O₃, for which sapphire stood in, and from 7 too low to 9 too high for the others. The permittivities were far better than guessing, but also missed the bars that were set beforehand: the static one through a few crystals with soft modes, and the electronic one narrowly.", "cell": {"method": "Both lattices are from r²SCAN+rVV10 in VASP, and the electrode is strained to fit the film. This is the pair's smallest fit, whose faces needn't be those that would grow. The learned potential PET-MAD, with D3's dispersion, relaxed 32 placings and chose the endings and how the two lie. r²SCAN+rVV10 in our DFT code then relaxed the stack to 0.01 eV/Å, within any symmetry that it nearly had, and with the electrode's last 3 Å held where that potential left it. The DFT runs have no spin. It wasn't searched for unstable modes, and nothing tests whether the two would react.", "film": {"bulk_lattice_lengths_A": [5.081, 5.081, 5.081], "atoms": 108, "thickness_between_outer_atoms_A": 21.1, "plane_at_the_interface_before_relaxing": "3 Zr and 6 O"}, "electrode": {"bulk_lattice_lengths_A": [4.912, 4.912, 2.706], "atoms": 60, "thickness_between_outer_atoms_A": 11.9, "plane_at_the_interface_before_relaxing": "4 O", "strain_in_the_plane": "+3.4% and −0.4%"}, "shortest_distance_across": "1.83 Å, from the electrode's Mo to the film's O"}, "warnings": ["Some of these results are doubtful; see the notes after them."], "definitions": "The permittivity is along the film's normal. For a film of thickness t, 1/C per area is t/(ε ε₀) plus this one interface's inverse capacitance, and a capacitor's other interface adds its own. t counts from where the film would begin if all its atoms had the density of its middle, and each Å by which that plane is moved into the film adds 11.29/ε m²/F. A negative value only means that the film acts thinner than t. The added oxide thickness is the same quantity in Å of SiO₂. The electrode's imperfect screening is included. A small part of that, the Fermi level's rise within its bands, was worked out from its levels outside the program. Here t counts from 0.54 Å above the electrode's highest atom. Our DFT code's own output counts t from the input's dielectric_boundary, midway between the two sides, and lacks that small part, so it prints another value.", "with_relaxed_ions": {"method": "r²SCAN+rVV10, on 5×3 k-points with 0.15 eV of Gaussian smearing. A charged sheet over the film draws in 3×10¹² electrons per cm², and the values come from a straight line through the potential's change in the film. The ions relax in its field, at 0 K, with the film free along its normal and in shear but clamped in its plane. Constant forces cancel those that the first relaxation left.", "program": "Our DFT code (PAW, 500 eV)", "known_error": "The permittivity was a median of 4% from measurements at room temperature, on 39 crystals, but four of the five measured above 30 came out 18 to 110% too high. The inverse capacitance failed its check, and in trials on about 40 stacks a thicker film, a tighter relaxation or an electrode's finer k-mesh moved it by up to 0.8 m²/F, but for one that then fell into another structure.", "warnings": ["Some of these results are doubtful; see the notes after them."], "why_null": "The film is too thin or uneven for one permittivity, which varies by 9% in its middle.", "errors_from_the_lines_bend_and_any_leak_alone": {"permittivity": 4.0, "inverse_capacitance_m2_per_F": 0.2}, "static_permittivity": null, "inverse_interface_capacitance_m2_per_F": 1.3, "added_oxide_thickness_A": 0.4, "notes_on_the_results": {"warnings": ["The gate stack's results may be inaccurate because the permittivity varies by 8.8% near the middle of the film. Use a thicker film of one material.", "So high a permittivity rests on a soft mode, and is very sensitive to the lattice and the temperature."]}}, "with_frozen_ions": {"method": "r²SCAN+rVV10, on 5×3 k-points with 0.15 eV of Gaussian smearing. A charged sheet over the film draws in 3×10¹² electrons per cm², and the values come from a straight line through the potential's change in the film. The ions are frozen.", "program": "Our DFT code (PAW, 500 eV)", "known_error": "The permittivity was 5% too high on average, against 36 measured crystals. This inverse capacitance wasn't compared with measurements. A k-mesh twice as fine moved it by up to 0.3 m²/F on ten electrodes. VASP repeated it within 0.5 on five of the six stacks that had a value in both codes.", "errors_from_the_lines_bend_and_any_leak_alone": {"permittivity": 0.04, "inverse_capacitance_m2_per_F": 0.2}, "electronic_permittivity": 5.3, "inverse_interface_capacitance_m2_per_F": 3.6, "added_oxide_thickness_A": 1.2}, "bulk_crystal": {"method": "The dielectric response of the film's bulk crystal in r²SCAN+rVV10, along the film's normal, at 0 K and in a fixed cell", "program": "our DFT code", "known_error": "Against measurements, the electronic value was 5% too high on average (41 crystals). The static one was a median of 5% off (43), but up to 60% too high where a mode is soft, and over three times too high in rutile.", "pressure_at_this_lattice_GPa": -0.4, "static_permittivity": 37.8, "electronic_permittivity": 5.33}, "structure": {"about": "As relaxed above. The first 108 atoms are the film's.", "cell_in_the_plane_A": [[0.0, 5.081], [-10.778, 0.0]], "symbols": "Zr O O Zr O O Zr O O Zr O O Zr O O Zr O O Zr O O Zr O O Zr O O Zr O O Zr O O Zr O O Zr O O Zr O O Zr O O Zr O O Zr O O Zr O O Zr O O Zr O O Zr O O Zr O O Zr O O Zr O O Zr O O Zr O O Zr O O Zr O O Zr O O Zr O O Zr O O Zr O O Zr O O Zr O O Zr O O Zr O O O Mo O O Mo O O Mo O O Mo O O Mo O O Mo O O Mo O O Mo O O Mo O O Mo O O Mo O O Mo O O Mo O O Mo O O Mo O O Mo O O Mo O O Mo O O Mo O O Mo O", "positions_A": "-5.48 2.02 39.04; -7.28 3.32 39.31; -7.28 0.89 39.37; -7.28 4.61 37.75; -5.48 0.70 37.50; -5.48 3.27 37.47; -5.48 2.43 35.51; -7.28 3.97 35.69; -7.28 1.44 35.55; -7.28 -0.05 33.90; -5.48 1.01 33.80; -5.49 3.56 33.82; -5.48 2.54 31.97; -7.28 4.03 32.02; -7.27 1.49 32.02; -7.28 0.00 30.23; -5.50 1.08 30.18; -5.46 3.61 30.22; -5.50 2.56 28.38; -7.24 4.06 28.41; -7.31 1.51 28.36; -7.31 0.04 26.56; -5.45 1.08 26.67; -5.51 3.65 26.55; -5.48 2.54 24.83; -7.43 4.05 24.71; -7.22 1.55 24.96; -7.34 5.04 22.86; -5.49 1.03 23.03; -5.49 3.64 23.05; -5.58 2.43 21.36; -7.18 4.01 20.96; -7.45 1.73 21.79; -7.18 4.95 18.99; -5.72 0.89 19.97; -5.48 3.77 18.50; -1.89 2.02 39.04; -3.69 3.32 39.31; -3.69 0.89 39.37; -3.69 4.61 37.75; -1.89 0.70 37.50; -1.89 3.27 37.47; -1.89 2.43 35.51; -3.69 3.96 35.69; -3.68 1.44 35.56; -3.69 -0.06 33.91; -1.90 1.01 33.79; -1.89 3.56 33.83; -1.90 2.53 31.97; -3.68 4.04 32.04; -3.70 1.50 31.98; -3.70 0.01 30.23; -1.88 1.07 30.22; -1.91 3.62 30.21; -1.89 2.56 28.41; -3.71 4.05 28.39; -3.67 1.52 28.44; -3.67 0.04 26.61; -1.90 1.10 26.61; -1.89 3.63 26.61; -1.92 2.60 24.80; -3.59 4.07 24.77; -3.69 1.51 24.79; -3.70 5.06 22.95; -1.92 1.13 22.97; -1.72 3.67 22.91; -1.88 2.41 21.26; -3.73 3.89 21.13; -3.74 1.44 21.32; -3.85 0.09 19.49; -1.94 0.83 19.89; -2.76 3.85 18.31; -9.08 2.02 39.04; -10.87 3.31 39.31; -0.09 0.89 39.37; -10.87 4.61 37.75; -9.08 0.70 37.50; -9.08 3.27 37.47; -9.08 2.43 35.50; -10.87 3.97 35.69; -10.87 1.44 35.55; -0.10 -0.05 33.90; -9.08 1.01 33.80; -9.08 3.56 33.82; -9.07 2.53 31.97; -0.10 4.04 32.03; -0.09 1.50 32.01; -0.09 0.02 30.25; -9.07 1.07 30.23; -9.07 3.61 30.20; -9.07 2.58 28.39; -0.11 4.06 28.43; -0.09 1.51 28.41; -0.10 0.02 26.64; -9.12 1.12 26.54; -9.04 3.65 26.64; -9.07 2.56 24.76; -0.04 4.01 24.86; -0.19 1.49 24.78; -10.85 0.10 23.14; -9.05 0.92 23.45; -9.30 3.61 22.69; -8.99 2.68 20.80; -0.20 3.67 20.21; -10.75 1.39 21.31; -10.82 0.40 19.32; -8.86 0.81 19.90; -8.54 3.36 18.72; -9.40 2.61 6.00; -8.05 2.50 7.35; -9.40 1.34 8.23; -8.05 3.96 8.50; -9.53 4.98 9.73; -8.04 0.96 10.63; -9.46 3.50 11.02; -7.94 2.44 12.00; -9.41 1.42 13.00; -8.06 3.84 13.36; -9.30 5.02 14.31; -8.19 1.14 15.43; -9.53 3.66 15.80; -8.42 2.42 16.89; -9.69 0.96 17.59; -1.32 2.61 6.00; -10.74 2.50 7.35; -1.31 1.34 8.23; -10.74 3.96 8.50; -1.18 5.01 9.66; -10.77 1.06 10.75; -1.33 3.59 10.92; -10.92 2.50 12.10; -1.41 1.35 13.12; -10.85 3.98 13.42; -1.59 4.98 14.44; -10.80 0.92 15.23; -1.46 3.54 15.80; -10.76 2.28 16.47; -1.20 1.80 17.81; -4.01 2.61 6.00; -2.66 2.50 7.35; -4.01 1.34 8.23; -2.66 3.96 8.50; -4.15 4.99 9.73; -2.66 0.96 10.64; -4.09 3.50 11.01; -2.58 2.46 11.99; -4.03 1.48 13.05; -2.76 3.91 13.30; -3.98 5.09 14.42; -2.73 1.09 15.56; -4.14 3.69 15.83; -2.91 2.64 16.94; -4.08 1.40 17.93; -6.71 2.61 6.00; -5.36 2.50 7.35; -6.70 1.34 8.23; -5.35 3.96 8.50; -6.57 5.01 9.67; -5.38 1.07 10.77; -6.71 3.59 10.94; -5.52 2.51 12.14; -6.77 1.32 13.15; -5.47 3.99 13.49; -6.90 5.00 14.55; -5.42 1.05 15.46; -6.92 3.62 16.07; -5.35 2.52 16.89; -6.88 1.40 17.68"}, "notes_on_the_results": {"warnings": ["In the film's middle, bonds have changed by 0.10 Å rms and the spacing by +0.4%. So it is no longer quite the named crystal."]}, "run_times": ["structure search with the learned potential PET-MAD and D3 (168 atoms): 326 s on 16 vCPUs (Intel Xeon).", "r²SCAN+rVV10 relaxation of the stack in our DFT code (168 atoms): 721 s on 32 vCPUs (AMD EPYC).", "r²SCAN+rVV10 gating of the stack with frozen ions in our DFT code (168 atoms): 548 s on 32 vCPUs (AMD EPYC).", "r²SCAN+rVV10 gating of the stack with relaxed ions in our DFT code (168 atoms): 1,317 s on 60 vCPUs (AMD EPYC).", "r²SCAN+rVV10 dielectric response of the bulk crystal in our DFT code (3 atoms): 14 s on 16 vCPUs (AMD EPYC)."]}